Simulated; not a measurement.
{"formula": "C25H32N2O7", "space_group": "P1", "property": "electric field gradients and quadrupole couplings", "method": {"name": "r²SCAN+rVV10", "program": "dft", "known_error": "In our tests on 74 crystals, 83 quadrupole couplings of various elements lay typically 10% from the measured ones, and within 25% four times in five, though small ones can be far off."}, "notes": ["The gradients are for atoms at rest. Vzz is the tensor's principal value of largest size. A coupling is the size of eQVzz/h, for the isotope's tabulated quadrupole moment Q (Stone, IAEA, INDC(NDS)-0833, 2021). A site's number counts its element's sites in the structure's order.", "Our tests had no ²H, and no ¹⁴N in a molecule. Where water or a CH₃, NH₃ or NH₄ group turns, a measured coupling is an average, and can be far smaller.", "The remaining notes are on the crystal's structure and ground state.", "In a crystal of molecules, the gap in r²SCAN+rVV10 was typically 35 to 45% narrower than by G₀W₀ in our tests."], "caution": "Some of these results are doubtful; see the notes after them.", "values": {"sites": {"C1": {"Vzz_1e21_V_per_m2": 3.1, "asymmetry": 0.58}, "C2": {"Vzz_1e21_V_per_m2": -1.14, "asymmetry": 0.9}, "C3": {"Vzz_1e21_V_per_m2": 2.13, "asymmetry": 0.93}, "C4": {"Vzz_1e21_V_per_m2": 5.34, "asymmetry": 0.04}, "C5": {"Vzz_1e21_V_per_m2": 3.4, "asymmetry": 0.29}, "C6": {"Vzz_1e21_V_per_m2": 4.15, "asymmetry": 0.37}, "C7": {"Vzz_1e21_V_per_m2": 0.58, "asymmetry": 0.39}, "C8": {"Vzz_1e21_V_per_m2": 3.09, "asymmetry": 0.09}, "C9": {"Vzz_1e21_V_per_m2": 3.65, "asymmetry": 0.98}, "C10": {"Vzz_1e21_V_per_m2": 0.79, "asymmetry": 0.45}, "C11": {"Vzz_1e21_V_per_m2": 2.56, "asymmetry": 0.24}, "C12": {"Vzz_1e21_V_per_m2": 3.0, "asymmetry": 0.06}, "C13": {"Vzz_1e21_V_per_m2": 2.78, "asymmetry": 0.43}, "C14": {"Vzz_1e21_V_per_m2": 0.48, "asymmetry": 0.98}, "C15": {"Vzz_1e21_V_per_m2": 3.87, "asymmetry": 0.17}, "C16": {"Vzz_1e21_V_per_m2": 3.62, "asymmetry": 0.31}, "C17": {"Vzz_1e21_V_per_m2": 3.08, "asymmetry": 0.15}, "C18": {"Vzz_1e21_V_per_m2": 2.8, "asymmetry": 0.08}, "C19": {"Vzz_1e21_V_per_m2": 2.28, "asymmetry": 0.48}, "C20": {"Vzz_1e21_V_per_m2": -0.95, "asymmetry": 0.47}, "C21": {"Vzz_1e21_V_per_m2": -1.01, "asymmetry": 0.07}, "C22": {"Vzz_1e21_V_per_m2": 3.5, "asymmetry": 0.84}, "C23": {"Vzz_1e21_V_per_m2": 3.3, "asymmetry": 0.4}, "C24": {"Vzz_1e21_V_per_m2": 0.73, "asymmetry": 0.26}, "C25": {"Vzz_1e21_V_per_m2": 0.84, "asymmetry": 0.86}, "H1": {"Vzz_1e21_V_per_m2": 2.77, "asymmetry": 0.04, "isotope": "2H", "quadrupole_coupling_size_MHz": 0.192, "highest_NQR_line_MHz": 0.145}, "H2": {"Vzz_1e21_V_per_m2": 2.84, "asymmetry": 0.03, "isotope": "2H", "quadrupole_coupling_size_MHz": 0.196, "highest_NQR_line_MHz": 0.149}, "H3": {"Vzz_1e21_V_per_m2": 2.66, "asymmetry": 0.06, "isotope": "2H", "quadrupole_coupling_size_MHz": 0.184, "highest_NQR_line_MHz": 0.141}, "H4": {"Vzz_1e21_V_per_m2": 2.77, "asymmetry": 0.02, "isotope": "2H", "quadrupole_coupling_size_MHz": 0.191, "highest_NQR_line_MHz": 0.144}, "H5": {"Vzz_1e21_V_per_m2": 2.81, "asymmetry": 0.07, "isotope": "2H", "quadrupole_coupling_size_MHz": 0.194, "highest_NQR_line_MHz": 0.149}, "H6": {"Vzz_1e21_V_per_m2": 2.84, "asymmetry": 0.07, "isotope": "2H", "quadrupole_coupling_size_MHz": 0.196, "highest_NQR_line_MHz": 0.15}, "H7": {"Vzz_1e21_V_per_m2": 2.64, "asymmetry": 0.01, "isotope": "2H", "quadrupole_coupling_size_MHz": 0.183, "highest_NQR_line_MHz": 0.137}, "H8": {"Vzz_1e21_V_per_m2": 2.85, "asymmetry": 0.07, "isotope": "2H", "quadrupole_coupling_size_MHz": 0.197, "highest_NQR_line_MHz": 0.151}, "H9": {"Vzz_1e21_V_per_m2": 2.79, "asymmetry": 0.03, "isotope": "2H", "quadrupole_coupling_size_MHz": 0.193, "highest_NQR_line_MHz": 0.146}, "H10": {"Vzz_1e21_V_per_m2": 2.81, "asymmetry": 0.03, "isotope": "2H", "quadrupole_coupling_size_MHz": 0.194, "highest_NQR_line_MHz": 0.147}, "H11": {"Vzz_1e21_V_per_m2": 2.57, "asymmetry": 0.06, "isotope": "2H", "quadrupole_coupling_size_MHz": 0.178, "highest_NQR_line_MHz": 0.136}, "H12": {"Vzz_1e21_V_per_m2": 2.83, "asymmetry": 0.03, "isotope": "2H", "quadrupole_coupling_size_MHz": 0.195, "highest_NQR_line_MHz": 0.148}, "H13": {"Vzz_1e21_V_per_m2": 2.76, "asymmetry": 0.02, "isotope": "2H", "quadrupole_coupling_size_MHz": 0.191, "highest_NQR_line_MHz": 0.144}, "H14": {"Vzz_1e21_V_per_m2": 2.79, "asymmetry": 0.02, "isotope": "2H", "quadrupole_coupling_size_MHz": 0.193, "highest_NQR_line_MHz": 0.146}, "H15": {"Vzz_1e21_V_per_m2": 2.89, "asymmetry": 0.06, "isotope": "2H", "quadrupole_coupling_size_MHz": 0.2, "highest_NQR_line_MHz": 0.153}, "H16": {"Vzz_1e21_V_per_m2": 2.75, "asymmetry": 0.07, "isotope": "2H", "quadrupole_coupling_size_MHz": 0.19, "highest_NQR_line_MHz": 0.146}, "H17": {"Vzz_1e21_V_per_m2": 2.54, "asymmetry": 0.1, "isotope": "2H", "quadrupole_coupling_size_MHz": 0.175, "highest_NQR_line_MHz": 0.136}, "H18": {"Vzz_1e21_V_per_m2": 2.61, "asymmetry": 0.07, "isotope": "2H", "quadrupole_coupling_size_MHz": 0.18, "highest_NQR_line_MHz": 0.138}, "H19": {"Vzz_1e21_V_per_m2": 2.77, "asymmetry": 0.03, "isotope": "2H", "quadrupole_coupling_size_MHz": 0.191, "highest_NQR_line_MHz": 0.145}, "H20": {"Vzz_1e21_V_per_m2": 2.81, "asymmetry": 0.04, "isotope": "2H", "quadrupole_coupling_size_MHz": 0.194, "highest_NQR_line_MHz": 0.148}, "H21": {"Vzz_1e21_V_per_m2": 2.83, "asymmetry": 0.03, "isotope": "2H", "quadrupole_coupling_size_MHz": 0.195, "highest_NQR_line_MHz": 0.148}, "H22": {"Vzz_1e21_V_per_m2": 2.72, "asymmetry": 0.03, "isotope": "2H", "quadrupole_coupling_size_MHz": 0.188, "highest_NQR_line_MHz": 0.142}, "H23": {"Vzz_1e21_V_per_m2": 2.86, "asymmetry": 0.01, "isotope": "2H", "quadrupole_coupling_size_MHz": 0.197, "highest_NQR_line_MHz": 0.149}, "H24": {"Vzz_1e21_V_per_m2": 2.58, "asymmetry": 0.04, "isotope": "2H", "quadrupole_coupling_size_MHz": 0.178, "highest_NQR_line_MHz": 0.135}, "H25": {"Vzz_1e21_V_per_m2": 2.9, "asymmetry": 0.05, "isotope": "2H", "quadrupole_coupling_size_MHz": 0.2, "highest_NQR_line_MHz": 0.153}, "H26": {"Vzz_1e21_V_per_m2": 2.8, "asymmetry": 0.03, "isotope": "2H", "quadrupole_coupling_size_MHz": 0.194, "highest_NQR_line_MHz": 0.147}, "H27": {"Vzz_1e21_V_per_m2": 2.81, "asymmetry": 0.03, "isotope": "2H", "quadrupole_coupling_size_MHz": 0.194, "highest_NQR_line_MHz": 0.147}, "H28": {"Vzz_1e21_V_per_m2": 2.85, "asymmetry": 0.05, "isotope": "2H", "quadrupole_coupling_size_MHz": 0.197, "highest_NQR_line_MHz": 0.15}, "H29": {"Vzz_1e21_V_per_m2": 2.81, "asymmetry": 0.03, "isotope": "2H", "quadrupole_coupling_size_MHz": 0.194, "highest_NQR_line_MHz": 0.147}, "H30": {"Vzz_1e21_V_per_m2": 2.83, "asymmetry": 0.03, "isotope": "2H", "quadrupole_coupling_size_MHz": 0.196, "highest_NQR_line_MHz": 0.148}, "H31": {"Vzz_1e21_V_per_m2": 2.77, "asymmetry": 0.02, "isotope": "2H", "quadrupole_coupling_size_MHz": 0.191, "highest_NQR_line_MHz": 0.144}, "H32": {"Vzz_1e21_V_per_m2": 2.77, "asymmetry": 0.03, "isotope": "2H", "quadrupole_coupling_size_MHz": 0.191, "highest_NQR_line_MHz": 0.145}, "O1": {"Vzz_1e21_V_per_m2": -14.1, "asymmetry": 0.28, "isotope": "17O", "quadrupole_coupling_size_MHz": 8.73, "highest_NQR_line_MHz": 2.58}, "O2": {"Vzz_1e21_V_per_m2": -19.1, "asymmetry": 0.91, "isotope": "17O", "quadrupole_coupling_size_MHz": 11.8, "highest_NQR_line_MHz": 3.17}, "O3": {"Vzz_1e21_V_per_m2": -18.8, "asymmetry": 0.85, "isotope": "17O", "quadrupole_coupling_size_MHz": 11.6, "highest_NQR_line_MHz": 3.15}, "O4": {"Vzz_1e21_V_per_m2": 21.5, "asymmetry": 0.89, "isotope": "17O", "quadrupole_coupling_size_MHz": 13.3, "highest_NQR_line_MHz": 3.59}, "O5": {"Vzz_1e21_V_per_m2": -15.8, "asymmetry": 0.04, "isotope": "17O", "quadrupole_coupling_size_MHz": 9.79, "highest_NQR_line_MHz": 2.94}, "O6": {"Vzz_1e21_V_per_m2": -19.3, "asymmetry": 0.9, "isotope": "17O", "quadrupole_coupling_size_MHz": 11.9, "highest_NQR_line_MHz": 3.2}, "O7": {"Vzz_1e21_V_per_m2": 16.0, "asymmetry": 0.32, "isotope": "17O", "quadrupole_coupling_size_MHz": 9.9, "highest_NQR_line_MHz": 2.91}, "N1": {"Vzz_1e21_V_per_m2": -11.9, "asymmetry": 0.65, "Vzz_axis": "at 30° to its shortest bond (to C)", "isotope": "14N", "quadrupole_coupling_size_MHz": 5.9, "highest_NQR_line_MHz": 5.37}, "N2": {"Vzz_1e21_V_per_m2": -7.79, "asymmetry": 0.17, "Vzz_axis": "at 86° to its shortest bond (to C)", "isotope": "14N", "quadrupole_coupling_size_MHz": 3.85, "highest_NQR_line_MHz": 3.05}}}, "structure": {"cell": {"a": 5.951, "b": 9.437, "c": 10.914, "alpha": 88.23, "beta": 74.24, "gamma": 77.4}, "sites": [["C", "1a", 0, 0, 0], ["C", "1a", 0.0095, 0.0626, 0.8684], ["C", "1a", 0.0316, 0.1254, 0.1894], ["C", "1a", 0.0454, 0.2751, 0.3649], ["C", "1a", 0.104, 0.6239, 0.9582], ["C", "1a", 0.2088, 0.4708, 0.9966], ["C", "1a", 0.233, 0.4178, 0.6711], ["C", "1a", 0.2613, 0.7946, 0.5684], ["C", "1a", 0.3002, 0.4757, 0.7803], ["C", "1a", 0.3166, 0.2508, 0.3282], ["C", "1a", 0.3044, 0.7428, 0.4446], ["C", "1a", 0.4313, 0.8542, 0.6023], ["C", "1a", 0.5164, 0.7505, 0.3529], ["C", "1a", 0.5586, 0.4922, 0.7436], ["C", "1a", 0.5555, 0.6925, 0.2206], ["C", "1a", 0.6017, 0.0743, 0.9756], ["C", "1a", 0.6411, 0.8638, 0.5109], ["C", "1a", 0.6838, 0.813, 0.3864], ["C", "1a", 0.7363, 0.8224, 0.9778], ["C", "1a", 0.7521, 0.9574, 0.04], ["C", "1a", 0.7736, 0.174, 0.9156], ["C", "1a", 0.8131, 0.2445, 0.0295], ["C", "1a", 0.8342, 0.6733, 0.0175], ["C", "1a", 0.9277, 0.4337, 0.3991], ["C", "1a", 0.952, 0.176, 0.4697], ["H", "1a", 0.0415, 0.0629, 0.4464], ["H", "1a", 0.0432, 0.4169, 0.6997], ["H", "1a", 0.0831, 0.4305, 0.0744], ["H", "1a", 0.1639, 0.1109, 0.832], ["H", "1a", 0.1525, 0.9198, 0.012], ["H", "1a", 0.0987, 0.7843, 0.6396], ["H", "1a", 0.1969, 0.7027, 0.9828], ["H", "1a", 0.1727, 0.6949, 0.4187], ["H", "1a", 0.2707, 0.4863, 0.589], ["H", "1a", 0.3376, 0.3074, 0.6452], ["H", "1a", 0.3757, 0.4673, 0.0216], ["H", "1a", 0.3713, 0.2829, 0.4091], ["H", "1a", 0.3803, 0.3176, 0.2483], ["H", "1a", 0.4009, 0.1366, 0.3047], ["H", "1a", 0.4046, 0.8893, 0.6997], ["H", "1a", 0.4315, 0.1335, 0.0363], ["H", "1a", 0.4402, 0.7684, 0.1729], ["H", "1a", 0.5048, 0.5871, 0.2232], ["H", "1a", 0.5794, 0.5784, 0.6753], ["H", "1a", 0.6116, 0.5207, 0.8262], ["H", "1a", 0.6768, 0.391, 0.6992], ["H", "1a", 0.6868, 0.955, 0.1434], ["H", "1a", 0.7086, 0.2521, 0.8515], ["H", "1a", 0.7469, 0.5942, 0.9886], ["H", "1a", 0.7744, 0.9094, 0.537], ["H", "1a", 0.7332, 0.4504, 0.4217], ["H", "1a", 0.7593, 0.1875, 0.4868], ["H", "1a", 0.8489, 0.8198, 0.3159], ["H", "1a", 0.9864, 0.2074, 0.5574], ["H", "1a", 0.9738, 0.4677, 0.482], ["H", "1a", 1.0019, 0.9837, 0.7996], ["H", "1a", 0.9857, 0.5023, 0.3196], ["O", "1a", 0.1402, 0.012, 0.2207], ["O", "1a", 0.1439, 0.613, 0.8243], ["O", "1a", 0.251, 0.3829, 0.885], ["O", "1a", 0.5514, 0.9953, 0.8777], ["O", "1a", 0.7239, 0.3657, 0.0747], ["O", "1a", 0.7998, 0.6761, 0.1511], ["O", "1a", 0.9669, 0.2531, 0.2498], ["N", "1a", 0.6257, 0.8448, 0.8914], ["N", "1a", 0.9646, 0.1336, 0.0759]], "relaxed_in": "r²SCAN+rVV10", "starting_structure": "a measured one from the Crystallography Open Database"}, "ground_state": {"method": "r²SCAN+rVV10", "program": "dft", "energy_above_hull_meV_per_atom": 208, "magnetic_order": "none"}, "notes_on_the_results": {"notes": ["By Löwdin's projections, N1's p orbital along the axis of Vzz holds 1.54 electrons, and the two across it 1.02 each on average; N2's p orbital along the axis of Vzz holds 1.57 electrons, and the two across it 1.19 each on average. These counts move charge from anions to cations, so they compare only between sites with like neighbours, and to about 0.03 electron. In our tests such counts followed large changes of a gradient, but not always those of about 10%.", "Where the asymmetry is near 1, Vzz's sign and axis say little.", "The remaining notes are on the crystal's structure and ground state.", "Its volume ends 6% smaller than in the measured structure from which it began. The calculation leaves out thermal and zero-point expansion."]}, "run_times": {"this_property": ["r²SCAN+rVV10 single point with electric field gradients (66 atoms, 72 k-points): 42 s on 16 vCPUs (Intel Xeon).", "r²SCAN+rVV10 single point (66 atoms, 72 k-points): 42 s on 16 vCPUs (AMD EPYC).", "Together these used 22 vCPU-minutes."]}}